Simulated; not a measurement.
{"formula": "Cd2ZnTe3", "space_group": "Cc", "property": "large polarons", "method": {"name": "r²SCAN+rVV10, by Fröhlich's model and Feynman's solution of it, from the band masses, the Born charges and the vibrations at Γ, with the response to a field in r²SCAN", "program": "dft", "known_error": "In our tests on six simple semiconductors and halides, the electrons' coupling lay within 20% of the value that follows from measurements in five (listed by Devreese, arXiv:cond-mat/0004497) and was half of it in CuCl (whose measured phonon we took from memory), and holes, edges of d or f bands and compounds of Pb, Bi or Po weren't tested."}, "notes": ["Spin–orbit coupling is left out. Where an edge is made of the levels of Te, other than s levels, it can change that carrier's mass severalfold, and the other values change with the mass.", "Masses are in electron masses, at the polar phonons' energy from each band edge, and α is the Fröhlich coupling. The model leaves out short-range forces, which can trap a carrier whatever its α.", "The remaining notes are on the crystal's structure and ground state.", "The gap in r²SCAN+rVV10 is typically 20 to 30% too narrow, by our tests.", "With spin–orbit coupling a gap in r²SCAN+rVV10 is usually too narrow, so it needn't be nearer the real one than the gap without."], "caution": "Some of these results are doubtful; see the notes after them.", "values": {"electron_frohlich_coupling": 0.279, "electron_polaron_binding_meV": 6.1, "electron_polaron_mass_m_e": 0.1, "hole_frohlich_coupling": 0.658, "hole_polaron_binding_meV": 14, "hole_polaron_mass_m_e": 0.61, "mean_longitudinal_polar_phonon_meV": 22}, "structure": {"cell": {"a": 7.791, "b": 13.542, "c": 7.771, "beta": 109.16}, "sites": [["Cd", "4a", 0, 0.0845, 0], ["Cd", "4a", 0.0022, 0.2542, 0.4994], ["Zn", "4a", 0.0006, 0.4203, 0.9987], ["Te", "4a", 0.1166, 0.4253, 0.3602], ["Te", "4a", 0.1208, 0.2601, 0.8823], ["Te", "4a", 0.1423, 0.0843, 0.3832]], "relaxed_in": "r²SCAN+rVV10", "starting_structure": "a calculated one from the Alexandria database"}, "ground_state": {"method": "r²SCAN+rVV10", "program": "dft", "energy_above_hull_meV_per_atom": 4, "magnetic_order": "none"}, "notes_on_the_results": {"notes": ["ε∞ is 7.65 and ε₀ is 10.5, and 1/ε∞ − 1/ε₀, as a mean over directions, is 0.0358. The longitudinal polar modes that screen most lie between 19 and 23 meV.", "Electrons, at Γ: the conductivity mass is 0.098, and α uses ⟨√m⟩² = 0.096. Summed over the polar modes, α is 0.28, and with a mean phonon of 22 meV the length √(ħ/2mω) is 42.6 Å. The polaron is bound by 6.1 meV, and its mass is 0.10.", "Holes, at Γ: the conductivity mass is 0.54, and α uses ⟨√m⟩² = 0.54, over 3 bands. Summed over the polar modes, α is 0.66, and with a mean phonon of 22 meV the length √(ħ/2mω) is 18.1 Å. The polaron is bound by 14.4 meV, and its mass is 0.61. By direction and band, the masses run from about 0.085 to 2.2 or more, so one mass stands for them only roughly.", "Each band within 0.12 eV of an edge is calculated out to 0.4 Å⁻¹ from it, and interpolated smoothly between the calculated directions. The conductivity mass is from the carriers' mean squared speed in those bands, by Boltzmann's weights. Their kT is set to two fifths of the phonons' energy, so that a parabolic band's current would be carried at that energy.", "For the coupling and the range of masses, a band is taken as a parabola in each direction, which understates α and the polaron's mass where it flattens further out. Where it doesn't reach the phonons' energy, the parabola is fitted where it comes nearest to that, and is rough. In the coupling, a split-off band counts by its Boltzmann factor at 300 K, or is left out if it's over 0.04 eV away and flat in some direction. A polaron's mass is the conductivity mass times the factor that Feynman's whole solution gives for the ellipsoid that best fits its band.", "With so narrow a calculated gap, ε∞ and a light band's mass can be far off, and the polarons' values with them."]}, "run_times": {"this_property": ["r²SCAN+rVV10 finite-difference Γ-point phonons with their ground state (12 atoms, 4×4×4 k-mesh): 4.7 min on 16 vCPUs (AMD EPYC).", "r²SCAN DFPT permittivity and Born charges with their ground state (12 atoms, 4×4×4 k-mesh, 6×6×6 k-mesh for the density and further k-points of its own for the field's response): 3.1 min on 16 vCPUs (AMD EPYC).", "r²SCAN+rVV10 single point with band energies (12 atoms, 3×3×3 k-mesh, bands at 105 k-points): 30 s on 16 vCPUs (AMD EPYC).", "r²SCAN+rVV10 single point with band energies (12 atoms, 3×3×3 k-mesh, bands at 169 k-points): 2.0 min on 4 vCPUs (Intel Xeon).", "Together these used 2.3 vCPU-hours."]}}